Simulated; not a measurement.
{"formula": "Ir5AuZn6", "space_group": "Immm", "property": "relaxed structure and formation energy", "method": {"name": "r²SCAN", "program": "our DFT code", "known_error": "On alloys and other crystals with few anions or none in our tests, it missed measured formation enthalpies by 0.05 eV per atom and volumes by 1.5% on average. Its competing phases and elements may have used any of our builds. Put on one zero, their energies agreed within 0.13 meV per atom in nine of ten, but about one magnetic run in fifty ended in another state."}, "notes": ["A learned potential took the relaxation's first steps, and DFT finished it. No distortion of lower symmetry was looked for, except any that an order of spins or orbitals brings, so the crystal may be unstable against one.", "The values with spin–orbit coupling rest on a further run, with no atom moved. All the others leave it out. In our tests on six compounds, our DFT code and VASP differed by 0.01 eV per atom on average in the coupling's effect on the formation energy.", "The hull is built from a list of measured and predicted phases of these elements, in the same method. Most of those were relaxed by a learned potential and then loosely by DFT, which in a few left the potential's cell as it was.", "In our tests the cohesive energies of 22 transition metals missed by 0.4 eV per atom on average, and a compound carries its elements' errors in proportion.", "The states at the Fermi level are averaged over about 0.1 eV.", "A label such as Ir1 counts that element's sites, in the structure's order.", "The formation energy is relative to fcc Ir, fcc Au and hcp Zn.", "Our list of phases has no other structure of this formula, so none was compared."], "values": {"formation_energy_eV_per_atom": -0.205, "energy_above_hull_meV_per_atom": 37, "cohesive_energy_eV_per_atom": 4.19, "band_gap_eV": 0.0, "states_at_fermi_level_per_eV_per_atom": 0.34, "unenhanced_sommerfeld_coefficient_mJ_per_K2_per_mol_of_atoms": 0.81, "density_g_per_cm3": 15.57, "volume_Å3_per_atom": 13.78, "magnetic_order": "none", "formation_energy_with_spin_orbit_eV_per_atom": -0.19, "band_gap_with_spin_orbit_eV": 0.0, "states_at_fermi_level_with_spin_orbit_per_eV_per_atom": 0.42, "dimensions_of_bonding": 3, "is_polar": false, "nearest_neighbours_Å": {"Ir–Zn": 2.58, "Au–Zn": 2.65}, "neighbours": {"Ir1": "8 Zn (4 at 2.58 and 4 at 2.63 Å), 4 Ir at 3.01 Å and 2 Au at 3.04 Å", "Ir2": "8 Zn (2 at 2.60, 2 at 2.62 and 4 at 2.64 Å), 2 Au at 2.98 Å and 4 Ir at 3.04 Å", "Ir3": "8 Zn (4 at 2.59 and 4 at 2.60 Å) and 6 Ir (2 at 3.01 and 4 at 3.04 Å)", "Au": "8 Zn (4 at 2.65 and 4 at 2.67 Å) and 6 Ir (4 at 2.98 and 2 at 3.04 Å)", "Zn1": "6 Ir (2 at 2.58, 2 at 2.59 and 2 at 2.62 Å), 2 Au at 2.65 Å and 5 Zn (1 at 2.92 and 4 at 3.04 Å)", "Zn2": "7 Ir at 2.59 to 2.64 Å, 1 Au at 2.67 Å and 6 Zn at 2.95 to 3.11 Å"}, "lowest_mixture_of_other_formulas": [{"formula": "IrZn", "space_group": "C2/m", "share_of_atoms": 0.7, "formation_energy_eV_per_atom": -0.24, "structure_is_from": "OQMD"}, {"formula": "Ir2AuZn4", "space_group": "Cmmm", "share_of_atoms": 0.233, "formation_energy_eV_per_atom": -0.275, "structure_is_by_analogy": true}, {"formula": "Au3Zn", "space_group": "Cmce", "share_of_atoms": 0.067, "formation_energy_eV_per_atom": -0.149, "structure_is_from": "the Materials Project"}], "energy_above_that_mixture_meV_per_atom": 37}, "structure": {"cell": {"a": 4.255, "b": 6.088, "c": 12.763}, "sites": [["Ir", "2a", 0, 0, 0], ["Ir", "4i", 0, 0, 0.3371], ["Ir", "4j", 0.5, 0, 0.1673], ["Au", "2d", 0.5, 0, 0.5], ["Zn", "4h", 0, 0.2605, 0.5], ["Zn", "8l", 0, 0.2445, 0.17]], "relaxed_in": "r²SCAN", "before_relaxation": {"source": "a calculated one from the Alexandria database", "space_group": "Immm", "cell": {"a": 4.299, "b": 6.167, "c": 12.916}, "sites": [["Ir", "2a", 0, 0, 0], ["Ir", "4i", 0, 0, 0.337], ["Ir", "4j", 0.5, 0, 0.167], ["Au", "2d", 0.5, 0, 0.5], ["Zn", "4h", 0, 0.2602, 0.5], ["Zn", "8l", 0, 0.2447, 0.1702]]}}, "notes_on_the_results": {"notes": ["No lower state came from starting with parallel spins."]}, "run_times": {"relaxation_and_ground_state": ["The learned potential PET-MAD, first guess at the structure, which DFT may not use (12 atoms): 12 s on 4 vCPUs (AMD EPYC).", "Our DFT code, r²SCAN single point, 5 runs (12 atoms): from 15 s (192 k-points, light settings) to 39 s (540 k-points) on 4 vCPUs (Intel Xeon), summing to 2.1 min.", "Our DFT code, r²SCAN relaxation (12 atoms, 240 k-points, 4 steps): 11 s on 16 vCPUs (Intel Xeon).", "Our DFT code, r²SCAN single point with band energies (12 atoms, 243 k-points, bands at 210 k-points): 15 s on 16 vCPUs (Intel Xeon).", "Our DFT code, r²SCAN single point with density of states (12 atoms, 135 k-points, 1,080-point k-mesh for the density of states): 17 s on 16 vCPUs (Intel Xeon).", "Our DFT code, r²SCAN+SOC single point with density of states (12 atoms, 135 k-points, 1,080-point k-mesh for the density of states): 61 s on 16 vCPUs (Intel Xeon).", "Together these used 37 vCPU-minutes."]}}